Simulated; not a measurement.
{"formula": "Ti2Co3Zn2", "space_group": "R-3m", "property": "Bader charges", "method": {"name": "r²SCAN, with Bader's analysis of the density", "program": "our DFT code", "known_error": "In our tests on over 100 crystals, our DFT code's and VASP's mean charges of an element differed by 0.01 e in the median, and by about 0.3 e at most, in perchlorates, where our DFT code's match a calculation with all the electrons."}, "notes": ["Sites are numbered by element in the order of the structure's list, and are given only where an element's atoms differ by 0.05 e or more.", "A Bader charge is not an oxidation state: in a salt it's usually smaller, and in an alloy it also counts how the atoms share the space.", "Our own script averages the atoms' charges, and gives any maximum of the density on a bond between two like atoms of a non-metal or metalloid to those atoms.", "Electrons between the atoms, as in an electride, count as an atom's unless the density has a maximum there.", "The remaining notes are on the crystal's structure and ground state.", "r²SCAN puts the magnetic metals Cr, Fe and Co too low in energy beside many of their compounds, so one that has been made can seem unstable, most of all where that element is among its competing phases.", "r²SCAN can give a metal moments that are too large, or that the real one lacks, and can choose the wrong order."], "values": {"mean_charges_e": {"Ti": 1.34, "Co": -0.84, "Zn": -0.08}, "charges_of_unlike_sites_e": {"Co1": -0.63, "Co2": -0.95}, "mean_basin_volumes_Å3": {"Ti": 9.9, "Co": 14.5, "Zn": 14.8}}, "structure": {"cell": {"a": 4.128, "c": 18.911}, "sites": [["Ti", "6c", 0, 0, 0.3862], ["Co", "3a", 0, 0, 0], ["Co", "6c", 0, 0, 0.2581], ["Zn", "6c", 0, 0, 0.1318]], "relaxed_in": "r²SCAN", "starting_structure": "a calculated one from the Alexandria database"}, "ground_state": {"method": "r²SCAN", "program": "our DFT code", "energy_above_hull_meV_per_atom": 116, "magnetic_order": "antiferromagnetic"}, "run_times": {"this_property": ["Our DFT code, r²SCAN single point with Bader charges (14 atoms, 675 k-points, spin-polarised): 43 s on 16 vCPUs (Intel Xeon)."]}}